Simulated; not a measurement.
{"formula": "TbCr4Al8", "space_group": "I4/mmm", "property": "magnetic ground state among collinear orders", "method": {"name": "r²SCAN", "program": "our DFT code", "known_error": "On metals of V to Ni other than oxides and halides in our tests, it told rightly whether a magnet has a net moment or is an antiferromagnet in 82 of 96, made strong magnets' net moments 14% too large on average, and gave moments to 13 of 22 that have no magnetic order. Its competing phases and elements may have used one too. Put on one zero, their energies agreed within 0.13 meV per atom in nine of ten, but about one magnetic run in fifty ended in another state."}, "notes": ["The moments are spins alone, and a site's is that within a sphere whose radius is about 0.4 of its atom's shortest bond.", "Tb is calculated as trivalent, with its 4f electrons held in the core, so their moment and levels are left out. Its PAW file is pslibrary's, regenerated with an added f projector that was set by agreement with VASP.", "r²SCAN can give a metal moments that are too large, or that the real one lacks, and can choose the wrong order."], "caution": "Some of these results are doubtful; see the notes after them.", "structure": {"cell": {"a": 9.017, "c": 5.19}, "sites": [["Tb", "2a", 0, 0, 0], ["Cr", "8f", 0.25, 0.25, 0.25], ["Al", "8i", 0.3488, 0, 0], ["Al", "8j", 0.2745, 0.5, 0]], "relaxed_in": "r²SCAN", "starting_structure": "a calculated one from the Materials Project"}, "values": {"magnetic_order_without_4f_moments": "antiferromagnetic", "kind_of_order_is_decided_in_this_method": true, "net_moment_without_4f_moments_μB_per_formula_unit": 0.0, "site_moments_without_4f_moments_μB": {"Cr": [2.9, -2.9]}, "list_of_orders": [{"order": "the ground state's order (spins opposed in all of the Cr–Cr pairs at 2.59 Å and none at 4.51 Å)", "energy_meV_per_magnetic_atom": -496}, {"order": "spins opposed in all of the Cr–Cr pairs at 2.59 Å and half at 4.51 Å", "energy_meV_per_magnetic_atom": -291}, {"order": "spins opposed in all of the Cr–Cr pairs at 2.59 Å and all at 4.51 Å", "energy_meV_per_magnetic_atom": -203}, {"order": "spins opposed in half of the Cr–Cr pairs at 2.59 Å and half at 4.51 Å", "energy_meV_per_magnetic_atom": -133}, {"order": "parallel spins", "energy_meV_per_magnetic_atom": 0}]}, "ground_state": {"method": "r²SCAN", "program": "our DFT code", "energy_above_hull_meV_per_atom": 0}, "notes_on_the_results": {"notes": ["By their coarse meshes of k-points, the list's energies can be several meV off.", "Spins are opposed in all of the Cr–Cr pairs at 2.59 Å. The spins form alternating (001) layers, 2.6 Å apart.", "This is the lowest state found from 22 collinear starts. The list's distances and energies, per Cr, are from rougher runs with fewer k-points, on one structure close to the final one. With the two compared states relaxed and with the full k-points, this state lies 407 meV per Cr below parallel spins. The list leaves out further states, from +32 up."]}}